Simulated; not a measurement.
{"formula": "Li6ZnO4", "space_group": "P4_2/nmc", "property": "lattice thermal conductivity", "of": {"temperature_K": 300}, "method": {"name": "the phonons' Boltzmann equation with three-phonon, four-phonon and isotope scattering, and wave-like tunnelling between branches, on forces from r²SCAN", "program": "The DFT code, phono3py 4.13 and FourPhonon 1.3, with our own scripts for the force constants", "known_error": "In our test of r²SCAN near 300 K on 44 crystals that are bonded in three dimensions, it lay typically 13% above single crystals' measured values and 50% above polycrystals', and one in ten was off by a factor of 2."}, "notes": ["The crystal is taken as perfectly ordered, and any mixing of its elements on one kind of site, as in a solid solution, would usually lower the conductivity, and greatly if their masses differ widely.", "The conductivity is a mean over directions, for the perfect lattice as it is at 0 K, whether or not that survives to this temperature.", "The force constants were fitted to the forces in 62 randomly displaced supercells, with Born charges found by perturbation theory with r²SCAN.", "The strongest bonds set the cubic forces' share, which says little of a loosely held atom.", "The carriers' medians are weighted by the heat that each mode carries, and that of the free path needn't be the product of the other two. These medians follow whichever modes still carry the heat, so more scattering can raise them.", "Branches are counted from the lowest at each wavevector.", "The phonons' mesh has 225 wavevectors, and a listed mode's share of the heat is that of all its equivalent wavevectors together. The modes nearest Γ also stand for the longer waves that the mesh misses, so their shares, and those of the lowest frequencies, depend on the mesh.", "Tunnelling between branches is in the conductivity, and is left out of the shares of the heat and of the medians.", "An element's sites are numbered in the order in which the structure lists them.", "Wavevectors q are in the reciprocal axes of the conventional cell.", "The remaining notes are on the crystal's structure and ground state.", "The gap in r²SCAN is typically 20 to 30% too narrow, by our tests."], "values": {"conductivity_W_per_m_K": 5.8, "conductivity_by_axis_W_per_m_K": {"a": 5.7, "b": 5.7, "c": 6.2}, "isotopically_pure_conductivity_W_per_m_K": 6.0, "conductivity_in_100_nm_grains_W_per_m_K": 4.3, "conductivity_by_axis_within_one_100_nm_grain_W_per_m_K": {"a": 4.2, "b": 4.2, "c": 4.6}, "frequency_below_which_heat_is_carried_in_100_nm_grains_cm-1": {"50%": 98, "90%": 357}, "percent_of_heat_by_the_lowest_three_branches_in_100_nm_grains": 66, "lattice_thermal_diffusivity_mm2_per_s": 1.7, "isochoric_heat_capacity_MJ_per_m3_K": 3.38, "heat_carriers": {"median_free_path_nm": 29, "median_speed_km_per_s": 4.2, "median_lifetime_ps": 5.7, "percent_of_heat_capacity_that_carries_half_the_heat": 0.5}, "frequency_below_which_heat_is_carried_cm-1": {"50%": 84, "90%": 307}, "percent_of_heat_by_frequency_cm-1": {"0 to 50": 17, "50 to 100": 46, "100 to 150": 17, "150 to 200": 3, "200 to 250": 3, "250 to 300": 4, "300 to 350": 3, "350 to 400": 2, "400 to 450": 2, "over 450": 4}, "percent_of_heat_by_branch": {"1": 27, "2": 24, "3": 24, "4": 3, "5": 3, "6": 0, "7 to 66": 18}, "modes_that_carry_the_most_heat": [{"branch": 1, "at": "q = (1/5, 0, 0)", "equivalent_wavevectors": 4, "frequency_cm-1": 48, "speed_km_per_s": 4.4, "lifetime_ps": 32, "percent_of_heat": 9.3}, {"branch": 2, "at": "q = (1/5, 0, 1/9)", "equivalent_wavevectors": 8, "frequency_cm-1": 61, "speed_km_per_s": 4.2, "lifetime_ps": 16, "percent_of_heat": 6.9}, {"branch": 3, "at": "q = (0, 0, 1/9)", "equivalent_wavevectors": 2, "frequency_cm-1": 61, "speed_km_per_s": 7.0, "lifetime_ps": 25, "percent_of_heat": 6.5}, {"branch": 3, "at": "q = (1/5, 0, 0)", "equivalent_wavevectors": 4, "frequency_cm-1": 79, "speed_km_per_s": 7.1, "lifetime_ps": 8.2, "percent_of_heat": 6.2}, {"branch": 3, "at": "q = (1/5, 0, 1/9)", "equivalent_wavevectors": 8, "frequency_cm-1": 97, "speed_km_per_s": 6.5, "lifetime_ps": 5.1, "percent_of_heat": 5.0}, {"branch": 1, "at": "q = (1/5, 0, 1/9)", "equivalent_wavevectors": 8, "frequency_cm-1": 59, "speed_km_per_s": 4.2, "lifetime_ps": 12, "percent_of_heat": 4.9}, {"branch": 2, "at": "q = (1/5, 0, 0)", "equivalent_wavevectors": 4, "frequency_cm-1": 48, "speed_km_per_s": 4.5, "lifetime_ps": 12, "percent_of_heat": 3.6}, {"branch": 2, "at": "q = (1/5, 1/5, 1/9)", "equivalent_wavevectors": 8, "frequency_cm-1": 76, "speed_km_per_s": 4.0, "lifetime_ps": 8.3, "percent_of_heat": 2.8}], "heat_capacity_weighted_anharmonic_linewidth_percent_of_frequency": 2.7, "cubic_forces_at_classical_thermal_displacements_percent_of_harmonic": 22, "four_phonon_percent_of_heat_carrying_phonons_scattering": 6, "tunnelling_percent_of_conductivity": 12}, "structure": {"origin_choice": 2, "cell": {"a": 6.486, "c": 4.621}, "sites": [["Li", "4d", 0.25, 0.25, 0.2063], ["Li", "8f", 0.532, 0.468, 0.25], ["Zn", "2a", 0.75, 0.25, 0.75], ["O", "8g", 0.25, 0.0134, 0.4669]], "relaxed_in": "r²SCAN", "starting_structure": "a calculated one from the Materials Project"}, "ground_state": {"method": "r²SCAN", "program": "dft", "energy_above_hull_meV_per_atom": 0, "magnetic_order": "none"}, "notes_on_the_results": {"notes": ["The conductivity would be 7% higher without four-phonon scattering, and unchanged in the relaxation-time approximation.", "Our own correction for the longest sound waves, which phono3py's mesh samples poorly, gives 18% of the conductivity.", "The grains' walls are taken to scatter every phonon. The conductivity in grains includes 0.72 W/(m K) of tunnelling, which was calculated again with the walls' scattering added to the modes' widths. The values by axis within one grain include tunnelling.", "Tunnelling isn't calculated again for the mean values without four-phonon scattering and with one isotope of each element, but is held at 0.72 W/(m K).", "By the fitted force constants, the lowest optical mode at Γ is 136 cm⁻¹, moving the atoms mostly along c, with 95% of its kinetic energy on Zn; and the lowest mode of the waves that double the cell, at X, is 107 cm⁻¹, moving the atoms mostly perpendicular to c, with 55% of its kinetic energy on Zn, 28% on O and 17% on Li (13% on Li2). A mode can be low because its atoms are heavy, so these shares needn't show which atom is held most loosely.", "A separate calculation of its harmonic spectrum, by frozen waves, found no imaginary mode at its own wavevectors."]}, "run_times": {"this_property": ["Drawing of randomly displaced supercells: 3 s on 4 vCPUs (AMD EPYC).", "r²SCAN single point, 58 runs: from 5 s (88 atoms, 2×2×2 k-mesh) to 17 s (110 atoms, 2×2×2 k-mesh) on 16 vCPUs (AMD EPYC), summing to 8.9 min.", "r²SCAN single point, 8 runs: from 10 s (88 atoms, 3 k-points) to 16 s (66 atoms, 6 k-points) on 4 vCPUs (AMD EPYC), summing to 1.7 min.", "r²SCAN DFPT permittivity and Born charges with their ground state (22 atoms, 48 k-points, further k-points of its own for the field's response): 10 s on 16 vCPUs (AMD EPYC).", "phono3py and FourPhonon, phonon Boltzmann transport with three-phonon scattering and randomly sampled four-phonon processes, after a fit of force constants to given forces (22 atoms, 225 three-phonon q-points): 2.0 min on 16 vCPUs (Intel Xeon).", "Together these used 3.1 vCPU-hours."]}}